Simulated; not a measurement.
{"formula": "TiNb2O7", "space_group": "Cm", "property": "electric field gradients and quadrupole couplings", "method": {"name": "r²SCAN", "program": "dft", "known_error": "In our tests on 74 crystals, 83 quadrupole couplings of various elements lay typically 10% from the measured ones, and within 25% four times in five, though small ones can be far off."}, "notes": ["The gradients are for atoms at rest. Vzz is the tensor's principal value of largest size. A coupling is the size of eQVzz/h, for the isotope's tabulated quadrupole moment Q (Stone, IAEA, INDC(NDS)-0833, 2021). A site's number counts its element's sites in the structure's order.", "The remaining notes are on the crystal's structure and ground state.", "The gap in r²SCAN is typically 20 to 30% too narrow, by our tests."], "caution": "Some of these results are doubtful; see the notes after them.", "values": {"sites": {"Ti1": {"Vzz_1e21_V_per_m2": -3.17, "asymmetry": 0.73, "isotope": "49Ti", "quadrupole_coupling_size_MHz": 18.9, "highest_NQR_line_MHz": 3.82}, "Ti2": {"Vzz_1e21_V_per_m2": 2.44, "asymmetry": 0.0, "isotope": "49Ti", "quadrupole_coupling_size_MHz": 14.6, "highest_NQR_line_MHz": 3.12}, "Ti3": {"Vzz_1e21_V_per_m2": 1.4, "asymmetry": 0.99, "isotope": "49Ti", "quadrupole_coupling_size_MHz": 8.35, "highest_NQR_line_MHz": 1.6}, "Nb1": {"Vzz_1e21_V_per_m2": -7.31, "asymmetry": 0.19, "Vzz_axis": "towards a neighbouring O", "isotope": "93Nb", "quadrupole_coupling_size_MHz": 56.5, "highest_NQR_line_MHz": 9.39}, "Nb2": {"Vzz_1e21_V_per_m2": 3.7, "asymmetry": 0.75, "Vzz_axis": "at 57° to its shortest bond (to O)", "isotope": "93Nb", "quadrupole_coupling_size_MHz": 28.6, "highest_NQR_line_MHz": 4.54}, "Nb3": {"Vzz_1e21_V_per_m2": -14.1, "asymmetry": 0.76, "Vzz_axis": "along b (towards a neighbouring O)", "isotope": "93Nb", "quadrupole_coupling_size_MHz": 109, "highest_NQR_line_MHz": 17.3}, "Nb4": {"Vzz_1e21_V_per_m2": 6.28, "asymmetry": 0.63, "Vzz_axis": "at 77° to its shortest bond (to O)", "isotope": "93Nb", "quadrupole_coupling_size_MHz": 48.6, "highest_NQR_line_MHz": 7.82}, "Nb5": {"Vzz_1e21_V_per_m2": 4.67, "asymmetry": 0.86, "Vzz_axis": "at 47° to its shortest bond (to O)", "isotope": "93Nb", "quadrupole_coupling_size_MHz": 36.1, "highest_NQR_line_MHz": 5.65}, "Nb6": {"Vzz_1e21_V_per_m2": -5.03, "asymmetry": 0.06, "Vzz_axis": "towards a neighbouring O", "isotope": "93Nb", "quadrupole_coupling_size_MHz": 38.9, "highest_NQR_line_MHz": 6.49}, "O1": {"Vzz_1e21_V_per_m2": 3.43, "asymmetry": 0.74, "isotope": "17O", "quadrupole_coupling_size_MHz": 2.12, "highest_NQR_line_MHz": 0.586}, "O2": {"Vzz_1e21_V_per_m2": -1.66, "asymmetry": 0.18, "isotope": "17O", "quadrupole_coupling_size_MHz": 1.03, "highest_NQR_line_MHz": 0.306}, "O3": {"Vzz_1e21_V_per_m2": -1.97, "asymmetry": 0.8, "isotope": "17O", "quadrupole_coupling_size_MHz": 1.22, "highest_NQR_line_MHz": 0.334}, "O4": {"Vzz_1e21_V_per_m2": -2.32, "asymmetry": 0.57, "isotope": "17O", "quadrupole_coupling_size_MHz": 1.44, "highest_NQR_line_MHz": 0.408}, "O5": {"Vzz_1e21_V_per_m2": 1.01, "asymmetry": 0.99, "isotope": "17O", "quadrupole_coupling_size_MHz": 0.628, "highest_NQR_line_MHz": 0.166}, "O6": {"Vzz_1e21_V_per_m2": -1.21, "asymmetry": 0.19, "isotope": "17O", "quadrupole_coupling_size_MHz": 0.747, "highest_NQR_line_MHz": 0.222}, "O7": {"Vzz_1e21_V_per_m2": 1.47, "asymmetry": 0.65, "isotope": "17O", "quadrupole_coupling_size_MHz": 0.911, "highest_NQR_line_MHz": 0.255}, "O8": {"Vzz_1e21_V_per_m2": 2.01, "asymmetry": 0.21, "isotope": "17O", "quadrupole_coupling_size_MHz": 1.25, "highest_NQR_line_MHz": 0.371}, "O9": {"Vzz_1e21_V_per_m2": 2.25, "asymmetry": 0.51, "isotope": "17O", "quadrupole_coupling_size_MHz": 1.39, "highest_NQR_line_MHz": 0.399}, "O10": {"Vzz_1e21_V_per_m2": 1.76, "asymmetry": 0.8, "isotope": "17O", "quadrupole_coupling_size_MHz": 1.09, "highest_NQR_line_MHz": 0.298}, "O11": {"Vzz_1e21_V_per_m2": -0.91, "asymmetry": 0.02, "isotope": "17O", "quadrupole_coupling_size_MHz": 0.56, "highest_NQR_line_MHz": 0.168}, "O12": {"Vzz_1e21_V_per_m2": -0.86, "asymmetry": 0.33, "isotope": "17O", "quadrupole_coupling_size_MHz": 0.53, "highest_NQR_line_MHz": 0.156}, "O13": {"Vzz_1e21_V_per_m2": -1.62, "asymmetry": 0.85, "isotope": "17O", "quadrupole_coupling_size_MHz": 1.0, "highest_NQR_line_MHz": 0.272}, "O14": {"Vzz_1e21_V_per_m2": 1.53, "asymmetry": 0.26, "isotope": "17O", "quadrupole_coupling_size_MHz": 0.95, "highest_NQR_line_MHz": 0.281}, "O15": {"Vzz_1e21_V_per_m2": -1.69, "asymmetry": 0.31, "isotope": "17O", "quadrupole_coupling_size_MHz": 1.05, "highest_NQR_line_MHz": 0.309}, "O16": {"Vzz_1e21_V_per_m2": 3.82, "asymmetry": 0.84, "isotope": "17O", "quadrupole_coupling_size_MHz": 2.36, "highest_NQR_line_MHz": 0.642}, "O17": {"Vzz_1e21_V_per_m2": 3.46, "asymmetry": 0.54, "isotope": "17O", "quadrupole_coupling_size_MHz": 2.14, "highest_NQR_line_MHz": 0.612}, "O18": {"Vzz_1e21_V_per_m2": -3.66, "asymmetry": 0.95, "isotope": "17O", "quadrupole_coupling_size_MHz": 2.26, "highest_NQR_line_MHz": 0.604}, "O19": {"Vzz_1e21_V_per_m2": -1.0, "asymmetry": 0.66, "isotope": "17O", "quadrupole_coupling_size_MHz": 0.619, "highest_NQR_line_MHz": 0.173}, "O20": {"Vzz_1e21_V_per_m2": -4.04, "asymmetry": 0.95, "isotope": "17O", "quadrupole_coupling_size_MHz": 2.5, "highest_NQR_line_MHz": 0.666}, "O21": {"Vzz_1e21_V_per_m2": 3.93, "asymmetry": 0.76, "isotope": "17O", "quadrupole_coupling_size_MHz": 2.43, "highest_NQR_line_MHz": 0.67}}}, "structure": {"cell": {"a": 20.558, "b": 3.809, "c": 11.908, "beta": 120.61}, "sites": [["Ti", "2a", 0, 0, 0], ["Ti", "2a", 0.2161, 0, 0.728], ["Ti", "2a", 0.5937, 0, 0.725], ["Nb", "2a", 0.1106, 0, 0.3647], ["Nb", "2a", 0.1772, 0, 0.9891], ["Nb", "2a", 0.2931, 0, 0.3643], ["Nb", "2a", 0.3684, 0, 0.9897], ["Nb", "2a", 0.4126, 0, 0.7351], ["Nb", "2a", 0.4772, 0, 0.3646], ["O", "2a", 0.0013, 0, 0.3614], ["O", "2a", 0.0431, 0, 0.1683], ["O", "2a", 0.0839, 0, 0.9817], ["O", "2a", 0.1198, 0, 0.7646], ["O", "2a", 0.1669, 0, 0.5494], ["O", "2a", 0.193, 0, 0.3443], ["O", "2a", 0.2432, 0, 0.163], ["O", "2a", 0.2675, 0, 0.9433], ["O", "2a", 0.3165, 0, 0.7797], ["O", "2a", 0.3437, 0, 0.5578], ["O", "2a", 0.3922, 0, 0.3744], ["O", "2a", 0.4184, 0, 0.17], ["O", "2a", 0.4667, 0, 0.9569], ["O", "2a", 0.5035, 0, 0.7405], ["O", "2a", 0.5424, 0, 0.5525], ["O", "2a", 0.5832, 0, 0.3574], ["O", "2a", 0.6654, 0, 0.9398], ["O", "2a", 0.6946, 0, 0.7358], ["O", "2a", 0.7924, 0, 0.356], ["O", "2a", 0.8907, 0, 0.9834], ["O", "2a", 0.9214, 0, 0.7829]], "relaxed_in": "r²SCAN", "starting_structure": "a calculated one from the Materials Project"}, "ground_state": {"method": "r²SCAN", "program": "dft", "energy_above_hull_meV_per_atom": 9, "magnetic_order": "none"}, "notes_on_the_results": {"notes": ["By Löwdin's projections, Nb1's d orbitals hold 2.98 electrons, and dxy + dx²−y² − (dxz + dyz)/2 − dz² is −0.03, with z along the axis of Vzz; Nb3's d orbitals hold 2.93 electrons, and dxy + dx²−y² − (dxz + dyz)/2 − dz² is −0.11, with z along the axis of Vzz; Nb4's d orbitals hold 3.01 electrons, and dxy + dx²−y² − (dxz + dyz)/2 − dz² is +0.03, with z along the axis of Vzz. These counts move charge from anions to cations, so they compare only between sites with like neighbours, and to about 0.03 electron. A positive imbalance makes Vzz more positive, but uneven p orbitals, which aren't counted, often outweigh it.", "Where the asymmetry is near 1, Vzz's sign and axis say little."]}, "run_times": {"this_property": ["r²SCAN single point with electric field gradients (30 atoms, 120 k-points): 24 s on 16 vCPUs (AMD EPYC).", "r²SCAN single point (30 atoms, 120 k-points): 31 s on 16 vCPUs (AMD EPYC).", "Together these used 15 vCPU-minutes."]}}